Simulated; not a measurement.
{"formula": "W7Mo", "space_group": "Im-3m", "property": "Bader charges", "method": {"name": "r²SCAN, with Bader's analysis of the density", "program": "our DFT code", "known_error": "In our tests on over 100 crystals, our DFT code's and VASP's mean charges of an element differed by 0.01 e in the median, and by about 0.3 e at most, in perchlorates, where our DFT code's match a calculation with all the electrons."}, "notes": ["A Bader charge is not an oxidation state: in a salt it's usually smaller, and in an alloy it also counts how the atoms share the space.", "Our own script averages the atoms' charges, and gives any maximum of the density on a bond between two like atoms of a non-metal or metalloid to those atoms.", "Electrons between the atoms, as in an electride, count as an atom's unless the density has a maximum there.", "The values leave out spin–orbit coupling."], "values": {"mean_charges_e": {"W": -0.02, "Mo": 0.17}, "mean_basin_volumes_Å3": {"W": 16.1, "Mo": 14.7}}, "structure": {"cell": {"a": 6.336}, "sites": [["W", "6b", 0, 0.5, 0.5], ["W", "8c", 0.25, 0.25, 0.25], ["Mo", "2a", 0, 0, 0]], "relaxed_in": "r²SCAN", "starting_structure": "an ordered model of a disordered alloy, made by putting other elements into a structure from the Materials Project or the Crystallography Open Database and relaxing it with the learned potential PET-OMat"}, "ground_state": {"method": "r²SCAN", "program": "our DFT code", "energy_above_hull_meV_per_atom": 8, "magnetic_order": "none"}, "notes_on_the_results": {"notes": ["The remaining notes are on the crystal's structure and ground state.", "The crystal lies 8 meV per atom above another structure of this formula, one from Alexandria in space group R-3m."]}, "run_times": {"this_property": ["Our DFT code, r²SCAN single point with Bader charges (8 atoms, 9×9×9 k-mesh): 23 s on 4 vCPUs (AMD EPYC)."]}}